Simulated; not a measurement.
{"formula": "Sr4PdGa3", "space_group": "Pmm2", "property": "relaxed structure and formation energy", "method": {"name": "r²SCAN", "program": "dft", "known_error": "On alloys and other crystals with few anions or none in our tests, it missed measured formation enthalpies by 0.05 eV per atom and volumes by 1.5% on average. Its competing phases and elements may have used any of our builds. Put on one zero, their energies agreed within 0.13 meV per atom in nine of ten, but about one magnetic run in fifty ended in another state."}, "notes": ["A learned potential took the relaxation's first steps, and DFT finished it. No distortion of lower symmetry was looked for, except any that an order of spins or orbitals brings, so the crystal may be unstable against one.", "The hull is built from a list of measured and predicted phases of these elements, in the same method. Most of those were relaxed by a learned potential and then loosely by DFT, which in a few left the potential's cell as it was.", "In our tests the cohesive energies of 22 transition metals missed by 0.4 eV per atom on average, and a compound carries its elements' errors in proportion.", "The states at the Fermi level are averaged over about 0.1 eV.", "A label such as Sr1 counts that element's sites, in the structure's order.", "The formation energy is relative to fcc Sr (ferromagnetic in r²SCAN, unlike the real metal; the moments lower that metal by about 8 meV per Sr atom), fcc Pd (ferromagnetic in r²SCAN, unlike the real metal; the moments lower that metal by about 10 meV per Pd atom) and α-Ga.", "Our list of phases has no other structure of this formula, so none was compared."], "values": {"formation_energy_eV_per_atom": -0.525, "energy_above_hull_meV_per_atom": 21, "cohesive_energy_eV_per_atom": 3.0, "band_gap_eV": 0.0, "states_at_fermi_level_per_eV_per_atom": 0.61, "unenhanced_sommerfeld_coefficient_mJ_per_K2_per_mol_of_atoms": 1.43, "density_g_per_cm3": 4.56, "volume_Å3_per_atom": 30.34, "magnetic_order": "none", "dimensions_of_bonding": 3, "is_polar": true, "nearest_neighbours_Å": {"Pd–Ga": 2.53, "Ga–Ga": 2.61, "Sr–Pd": 3.25, "Sr–Ga": 3.26}, "neighbours": {"Sr1": "6 Ga (2 at 3.34 and 4 at 3.40 Å), 1 Pd at 3.44 Å and 6 Sr (2 at 3.97 and 4 at 4.05 Å)", "Sr2": "2 Pd at 3.25 Å, 5 Ga (4 at 3.41 and 1 at 3.47 Å) and 6 Sr (2 at 3.93 and 4 at 4.12 Å)", "Sr3": "7 Ga (2 at 3.32, 4 at 3.39 and 1 at 3.55 Å) and 6 Sr (2 at 3.97 and 4 at 4.12 Å)", "Sr4": "3 Ga (2 at 3.26 and 1 at 3.39 Å), 4 Pd at 3.41 Å and 6 Sr (2 at 3.93 and 4 at 4.05 Å)", "Pd": "2 Ga at 2.53 Å (123° apart) and 7 Sr (2 at 3.25, 4 at 3.41 and 1 at 3.44 Å)", "Ga1 and Ga3": "2 Ga at 2.61 Å (116° apart) and 7 Sr at 3.32 to 3.47 Å", "Ga2": "2 Pd at 2.53 Å (123° apart) and 7 Sr (2 at 3.26, 4 at 3.41 and 1 at 3.55 Å)"}, "lowest_mixture_of_other_formulas": [{"formula": "Sr8Ga7", "space_group": "P2_13", "share_of_atoms": 0.67, "formation_energy_eV_per_atom": -0.481, "structure_is_from": "the Materials Project"}, {"formula": "Sr2Pd2Ga", "space_group": "Fdd2", "share_of_atoms": 0.283, "formation_energy_eV_per_atom": -0.71, "structure_is_by_analogy": true}, {"formula": "Sr5Pd2Ga", "space_group": "I4/mcm", "share_of_atoms": 0.048, "formation_energy_eV_per_atom": -0.476, "structure_is_by_analogy": true}], "energy_above_that_mixture_meV_per_atom": 21}, "structure": {"cell": {"a": 4.441, "b": 4.761, "c": 11.481}, "sites": [["Sr", "1a", 0, 0, 0], ["Sr", "1b", 0, 0.5, 0.4927], ["Sr", "1c", 0.5, 0, 0.7133], ["Sr", "1d", 0.5, 0.5, 0.2105], ["Pd", "1a", 0, 0, 0.2996], ["Ga", "1b", 0, 0.5, 0.7953], ["Ga", "1c", 0.5, 0, 0.4044], ["Ga", "1d", 0.5, 0.5, 0.9154]], "relaxed_in": "r²SCAN", "before_relaxation": {"source": "a calculated one from the Alexandria database", "space_group": "Pmm2", "cell": {"a": 4.454, "b": 4.755, "c": 11.626}, "sites": [["Sr", "1a", 0, 0, 0], ["Sr", "1b", 0, 0.5, 0.4926], ["Sr", "1c", 0.5, 0, 0.712], ["Sr", "1d", 0.5, 0.5, 0.2105], ["Pd", "1a", 0, 0, 0.2969], ["Ga", "1b", 0, 0.5, 0.7937], ["Ga", "1c", 0.5, 0, 0.4066], ["Ga", "1d", 0.5, 0.5, 0.9162]]}}, "notes_on_the_results": {"notes": ["The relaxed crystal is itself among the listed phases, one from Alexandria.", "No lower state came from starting with parallel or opposed spins. The first, coarse run had moments, which died in the relaxation."]}, "run_times": {"relaxation_and_ground_state": ["The learned potential PET-MAD, first guess at the structure, which DFT may not use (8 atoms): 13 s on 4 vCPUs (AMD EPYC).", "r²SCAN single point, 8 runs (8 atoms): from 14 s (128 k-points, light settings) to 40 s (128 k-points, spin-polarised, light settings) on 4 vCPUs (AMD EPYC), summing to 3.8 min.", "r²SCAN single point, 2 runs (16 atoms, 64 k-points, spin-polarised, light settings): 30 to 36 s each on 16 vCPUs (AMD EPYC).", "r²SCAN relaxation (8 atoms, 168 k-points, spin-polarised, 5 steps): 31 s on 16 vCPUs (AMD EPYC).", "r²SCAN single point with band energies (8 atoms, 192 k-points, bands at 186 k-points): 14 s on 16 vCPUs (AMD EPYC).", "Together these used 46 vCPU-minutes."]}}